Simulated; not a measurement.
{"formula": "Cs2Pd3US6", "space_group": "Fmmm", "property": "band gap", "method": {"name": "HSE06, without phonons or spin–orbit coupling", "program": "dft", "known_error": "We have no test on such magnets, and in our tests on four magnetic dioxides of actinides HSE06 missed the measured gap by 0.3 eV on average."}, "notes": ["The least direct gap is taken within one spin.", "HSE06's band edges were sought on its k-mesh, at points where the ground state's bands lie at or near their edges, and where its own levels pointed to a narrower gap. So a place that symmetry doesn't fix is usually taken from those bands, and is only rough.", "HSE06 with spin–orbit coupling isn't set up here for magnets.", "Spin–orbit coupling, which is left out, splits a partly filled f shell, and may change this gap markedly.", "Coordinates of k are in the reciprocal axes of the conventional cell.", "The remaining notes are on the crystal's structure and ground state.", "A partly filled 5f shell has several states in r²SCAN, and a calculation can end in one that is up to 0.1 eV per atom above the lowest, with another gap and another ranking of the magnetic orders.", "The ground state's moments on uranium are the spins alone, without the orbital moments that spin–orbit coupling brings. The real moments on uranium, and their order, may be quite different, or they may vanish.", "r²SCAN puts the filled 5f levels of uranium too high and the empty ones too low, so the real gap may be much wider than r²SCAN's.", "The ground state's two gaps alone don't show whether spin–orbit coupling has inverted the bands.", "r²SCAN+rVV10 can choose the wrong magnetic order, or give one to a crystal that really has none."], "caution": "Some of these results are doubtful; see the notes after them.", "structure": {"cell": {"a": 9.768, "b": 15.107, "c": 16.97}, "sites": [["Cs", "8f", 0.25, 0.25, 0.25], ["Cs", "8h", 0, 0.2037, 0], ["Pd", "8g", 0.3249, 0, 0], ["Pd", "16n", 0.162, 0, 0.1581], ["U", "8i", 0, 0, 0.3326], ["S", "16m", 0, 0.1051, 0.2006], ["S", "32p", 0.1914, 0.1068, 0.3997]], "relaxed_in": "r²SCAN+rVV10", "starting_structure": "a measured one from the Crystallography Open Database"}, "values": {"band_gap_eV": 1.69, "gap_type": "indirect", "valence_top_at": "Γ", "conduction_bottom_at": "near k = (0.33, 0, 1)", "least_direct_gap_eV": 1.77, "least_direct_gap_at": "near k = (0.3, 0, 0.89)", "band_gap_with_spin_orbit_eV": null}, "ground_state": {"method": "r²SCAN+rVV10", "program": "dft", "energy_above_hull_meV_per_atom": 0, "band_gap_eV": 0.1, "band_gap_with_spin_orbit_eV": 0.06, "magnetic_order": "ferromagnetic", "kind_of_order_is_decided_in_this_method": false}, "notes_on_the_results": {"notes": ["Both edges belong to the majority spin.", "HSE06's state is the lower of two that were found with the d or f orbitals filled differently, by 27 meV per atom.", "The remaining notes are on the crystal's structure and ground state.", "The magnetic order is undecided, since the lowest states are too close to rank with confidence.", "The gap depends on the order: in r²SCAN+rVV10 and on the same k-points, another state, with opposed spins and no net moment, has a gap that is 0.21 eV wider."]}, "run_times": {"this_property": ["HSE06 single point with band energies, 2 runs (24 atoms, 3×3×3 k-mesh, bands at 6 k-points, spin-polarised): 9.2 to 14 min each on 32 vCPUs (AMD EPYC).", "PBEsol+U single point, 2 runs (24 atoms, 4 k-points, spin-polarised): 24 to 39 s each on 4 vCPUs (AMD EPYC).", "PBEsol+U search for the lowest filling of the orbitals (24 atoms, 4 k-points, spin-polarised, light settings): 9.8 min on 4 vCPUs (AMD EPYC).", "Together these used 13 vCPU-hours."]}}